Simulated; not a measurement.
{"formula": "NaMnRhSe3", "space_group": "Cmcm", "property": "band gap", "method": {"name": "HSE06, without phonons or spin–orbit coupling", "program": "dft", "known_error": "In our tests on 44 magnetic insulators of 3d metals, HSE06 missed the measured gap, mostly an edge of absorption, by 0.7 eV on average, and was usually too wide."}, "notes": ["Whether the gap is direct is judged in the zone of the magnetic cell, which is twice as large as the crystal's primitive cell and folds its bands.", "HSE06 can hold up moments and open a false gap in a compound that is really a metal, as many with one d electron or a mixed valence are.", "The remaining notes are on the crystal's structure and ground state.", "r²SCAN can give a metal moments that are too large, or that the real one lacks, and can choose the wrong order."], "caution": "The crystal's structure or ground state is in some doubt; see the notes after the results.", "values": {"band_gap_eV": 0.5, "gap_type": "indirect", "least_direct_gap_eV": 0.55}, "structure": {"cell": {"a": 3.829, "b": 13.432, "c": 9.687}, "sites": [["Na", "4c", 0, 0.245, 0.25], ["Mn", "4c", 0, 0.5309, 0.25], ["Rh", "4a", 0, 0, 0], ["Se", "4c", 0, 0.9198, 0.25], ["Se", "8f", 0, 0.3742, 0.5364]], "relaxed_in": "r²SCAN", "starting_structure": "a calculated one from the Open Quantum Materials Database"}, "ground_state": {"method": "r²SCAN", "program": "dft", "energy_above_hull_meV_per_atom": 95, "band_gap_eV": 0.0, "magnetic_order": "antiferromagnetic"}, "notes_on_the_results": {"notes": ["The remaining notes are on the crystal's structure and ground state.", "The ground state's bands, in r²SCAN, touch or overlap only slightly, and that functional can close a real gap."]}, "run_times": {"this_property": ["HSE06 single point with band energies, 5 runs (24 atoms, 45 k-points, spin-polarised): from 1.8 min (bands at 1 k-point) to 2.9 min (bands at 14 k-points) on 32 vCPUs (Intel Xeon), summing to 12 min.", "PBEsol+U single point, 2 runs (24 atoms, 6 k-points, spin-polarised): 15 to 21 s each on 4 vCPUs (Intel Xeon).", "PBEsol+U search for the lowest filling of the orbitals (24 atoms, 6 k-points, spin-polarised, light settings): 5.2 min on 4 vCPUs (Intel Xeon).", "Together these used 7.0 vCPU-hours."]}}